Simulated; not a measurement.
{"formula": "Sr2YAlTe5", "space_group": "Cmc2_1", "property": "self-trapping of a carrier as a small polaron", "of": {"carrier": "hole"}, "method": {"name": "r²SCAN+rVV10 supercell at one k-point, searched from several distortions in PBEsol, with the carrier's self-interaction avoided by taking its energy from an orbital of the distorted, neutral cell and its forces from a run with a twentieth of it, and corrected for the cell's size", "program": "VASP 6.6.1, with our DFT code for the permittivities, and pydefect 0.10.1 for the correction", "known_error": "In 34 cases in oxides and halides, of which only three were free holes, it agreed with measurement on whether a carrier traps itself."}, "notes": ["Only a few of the crystal's bonds and sites were distorted, so a trap elsewhere isn't ruled out.", "The values leave out spin–orbit coupling.", "The remaining notes are on the crystal's structure and ground state.", "The gap in r²SCAN+rVV10 is typically 20 to 30% too narrow, by our tests.", "With spin–orbit coupling a gap in r²SCAN+rVV10 is usually too narrow, so it needn't be nearer the real one than the gap without."], "caution": "Some of these results are doubtful; see the notes after them.", "values": {"trapping_energy_eV": 0.0}, "structure": {"cell": {"a": 4.361, "b": 19.802, "c": 13.788}, "sites": [["Sr", "4a", 0, 0.1196, 0], ["Sr", "4a", 0, 0.1237, 0.3566], ["Y", "4a", 0, 0.2044, 0.6563], ["Al", "4a", 0, 0.4393, 0.255], ["Te", "4a", 0, 0.0429, 0.6451], ["Te", "4a", 0, 0.2945, 0.0046], ["Te", "4a", 0, 0.3124, 0.3172], ["Te", "4a", 0, 0.3554, 0.6767], ["Te", "4a", 0, 0.5014, 0.4177]], "relaxed_in": "r²SCAN+rVV10", "starting_structure": "a calculated one from the Alexandria database"}, "ground_state": {"method": "r²SCAN+rVV10", "program": "our DFT code", "energy_above_hull_meV_per_atom": 9, "magnetic_order": "none"}, "notes_on_the_results": {"notes": ["The supercell has 54 atoms, and its images lie 11.9 Å apart. In that cell, at one mean-value k-point, away from Γ, VASP relaxed five starting distortions with PBEsol, and then with r²SCAN+rVV10 the lowest that stayed localised and the likeliest that didn't. In r²SCAN+rVV10, at that k-point, the undistorted cell's highest filled orbital is 90% on Te and 6% on Y, counting only what lies within spheres about the atoms.", "No self-trapped hole was found. Held on a pair of Te that were 4.00 Å apart, it costs 0.39 eV more than a free hole at the valence-band top, and is on the verge of spreading out. So the trapping energy is given as 0. A large polaron, wider than the cell, isn't ruled out.", "A starting distortion around a single atom was calculated for Te, and for no other element. A lower state may have been missed, since the starting structures covered three of the five sites of Te."]}, "run_times": {"this_property": ["Our DFT code, r²SCAN single point, 2 runs (18 atoms): 27 s (20 k-points) and 69 s (80 k-points) on 4 vCPUs (AMD EPYC).", "Our DFT code, r²SCAN single point with band energies (18 atoms, 20 k-points, bands at 54 k-points): 29 s on 16 vCPUs (AMD EPYC).", "Our DFT code, r²SCAN single point with band energies, 2 runs (18 atoms, 20 k-points): 31 s (bands at 10 k-points) and 34 s (bands at 9 k-points) on 4 vCPUs (AMD EPYC).", "Our DFT code, r²SCAN DFPT Γ-point phonons, permittivity and Born charges with their ground state (18 atoms, 24 k-points, 162-point k-mesh for the density and further k-points of its own for the field's response): 4.7 min on 16 vCPUs (Intel Xeon).", "pydefect, finite-size charge corrections, 5 runs: 2 to 3 s each on 4 vCPUs (AMD EPYC), summing to 12 s."]}}